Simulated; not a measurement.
{"formula": "AgPdO(AsO4)", "space_group": "C2/c", "property": "orbital make-up of the electronic states", "method": {"name": "r²SCAN, with Löwdin's projections of the states", "program": "our DFT code", "known_error": "In our tests on 61 crystals, our DFT code and VASP agreed within 0.05 eV on a centre and 1 point on a share nine times in ten, but another choice of orbitals often changes a share by 10 to 60% of itself, and typically moves a centre by 0.1 eV, or by 0.3 for an early metal's d and 0.7 for a metal's p."}, "notes": ["Our DFT code projects the states on free atoms' orbitals, made orthogonal by Löwdin's method, and our own script averages over energy, so counts and shares are approximate.", "A shell's centre is the mean energy of the middle 80% of its filled states, over all its element's atoms, and its marks are the means around their 10% and 90% points. Its count includes its share of the bonds, so a formally empty shell has one too.", "What a shell has below the lowest energy that is counted, as in the 2s bands of N, O and F, is left out, so its count can be short.", "Energies are from the Fermi level, and states are counted down to −12 eV, or −17 for As 4s. A shell may have gaps between its marks, so its centre is a mean and needn't be a level. Weight in a distant band can pull a mark far out, and the centre too.", "Densities of states are of both spins, and are converged to about 5%, except beside narrow peaks and in dips. Those at the Fermi level are averaged over about 0.1 eV, so beside a steep edge they take in its tail.", "The rest of the states lies in shells that aren't named, such as most elements' outer s, or in no orbital, as between the atoms. Most metals' empty p shells aren't projected on, so their neighbours' counts and shares take in part of that weight.", "The remaining notes are on the crystal's structure and ground state.", "r²SCAN puts Cu's and Ag's filled d levels too high, so such a compound's gap is typically 0.8 to 1.5 eV too narrow, and can close."], "structure": {"cell": {"a": 6.736, "b": 8.865, "c": 7.257, "beta": 114.92}, "sites": [["Ag", "4e", 0, 0.332, 0.25], ["Pd", "4a", 0, 0, 0], ["As", "4e", 0, 0.6883, 0.25], ["O", "4e", 0, 0.0897, 0.25], ["O", "8f", 0.1193, 0.2027, 0.6297], ["O", "8f", 0.1852, 0.43, 0.9244]], "relaxed_in": "r²SCAN", "starting_structure": "a calculated one from the Alexandria database"}, "values": {"filled_shells": {"Ag 4d": {"electrons_per_atom": 9.7, "centre_eV": -2.13, "lower_mark_eV": -4.3, "upper_mark_eV": -0.8}, "Pd 4d": {"electrons_per_atom": 7.9, "centre_eV": -4.28, "lower_mark_eV": -7.3, "upper_mark_eV": -1.6}, "As 4s": {"electrons_per_atom": 0.6, "centre_eV": -10.57, "lower_mark_eV": -10.9, "upper_mark_eV": -6.0}, "As 4p": {"electrons_per_atom": 1.2, "centre_eV": -6.7, "lower_mark_eV": -7.9, "upper_mark_eV": -3.1}, "O 2p": {"electrons_per_atom": 4.9, "centre_eV": -4.4, "lower_mark_eV": -7.8, "upper_mark_eV": -1.4}}, "states_at_the_fermi_level_per_eV_per_atom": 0.14, "mean_states_per_eV_per_atom_in_ranges_from_the_fermi_level": {"−1.5 to 0 eV": 0.48, "−0.3 to 0 eV": 0.39, "0 to 0.3 eV": 0.31, "0 to 1.5 eV": 0.25}, "shares_at_the_fermi_level_percent": {"O 2p": 58, "Pd 4d": 26, "Ag 4d": 11, "As 4p": 1, "As 4s": 1, "the rest": 4}, "states_at_the_fermi_level_per_eV_per_atom_of_its_element": {"Ag 4d": 0.12, "Pd 4d": 0.28, "As 4s": 0.007, "As 4p": 0.011, "O 2p": 0.13}}, "ground_state": {"method": "r²SCAN", "program": "our DFT code", "energy_above_hull_meV_per_atom": 58, "magnetic_order": "none"}, "notes_on_the_results": {"notes": ["Within 1.5 eV of the Fermi level the density of states, per eV and atom and averaged over about 0.1 eV, is highest (0.99) at the lower end of that range. Within 1.5 eV of the Fermi level it is lowest (0.023) at +0.90 eV."]}, "run_times": {"this_property": ["Our DFT code, r²SCAN single point with density of states (16 atoms, 294 k-points, 1,690-point k-mesh for the density of states): 55 s on 16 vCPUs (AMD EPYC)."]}}